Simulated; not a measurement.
{"material": "amorphous SiO₂/largely crystalline HfO₂ with an oxide layer of 75% Ge and 25% Pa", "family": "dipole layers between amorphous silica and largely crystalline hafnia", "design": {"dopant": "Pa", "codopant": "Ge", "share": 75}, "added_cations_1e14_per_cm2": {"Ge": 5.44, "Pa": 1.81}, "method": "Learned potentials made this structure. NEP89 quenched the two films, and PET-MAD relaxed them, and then, with every mass set to 25 u, melted the middle of the stack at 5000 K, held it at 3200 K for 4.5 ps, cooled it to 1400 K in 9 ps and then to 100 K, and relaxed it. r²SCAN at 500 eV (PAW, Γ point, dipole correction) then relaxed it for up to 12 steps, towards 0.12 eV/Å. Atoms tagged 0 stayed where the potentials put them, and those tagged 2 moved as one body. The undoped stacks' and crystalline oxides' values were calculated beforehand in the DFT code, with the same PAW files. A threshold shift is the vacuum step of a blank, which is the same stack with a layer of HfO₂, less this stack's.", "check_against_measurements": "This method missed its check: for six elements, differences between mean shifts were 0.32 V off, where 0.25 was allowed and predicting no change gives 0.44. That supports a large change's direction, and not its size. The other quantities are unchecked. No measured shift was compared for Ge. No measured shift was compared for Pa.", "limits": "There is no silicon channel, gate metal or fixed charge, and the layer was put at the interface by hand. The potentials have no explicit long-range electrostatics. PET-MAD's energies favour large dipoles more than r²SCAN's do, so it probably exaggerates differences between layers. The slab's free faces can set its gap. The melt's height is fixed by an assumed volume for each oxide, which the added thickness mostly repeats.", "note": "This is one small glass. Its step scatters from glass to glass by 0.6 to 1.2 V, depending on the layer, so only the mean of many is a prediction. A state's shares are as the DFT code divides it among the atoms, and another division would give other shares.", "zero_of_the_shifts": "The blank only adds HfO₂ to HfO₂, which should shift nothing, yet its vacuum step lies 0.26 ± 0.05 V from that of the stack with no layer, for an unknown cause. So the zero of these shifts is unsure by about that much, and those from the blank were mostly more negative than the measured ones. This layer's mean shift is negative from the blank and positive from the stack with no layer, so the calculation doesn't show which way it moves a threshold.", "threshold_shift_of_all_cells_V": {"mean": -0.126, "standard_error": 0.066, "cells": 125, "mean_from_the_stack_with_no_layer": 0.135}, "r2SCAN": {"vacuum_step_hafnia_less_silica_eV": -1.499, "slab_gap_eV": 2.559, "highest_filled_state_shares": {"O": 0.95, "Si": 0.0, "Hf": 0.04, "Ge": 0.0, "Pa": 0.0}, "lowest_empty_state_shares": {"O": 0.1, "Si": 0.0, "Hf": 0.01, "Ge": 0.0, "Pa": 0.89}, "threshold_shift_V": -0.359, "largest_force_left_eV_per_angstrom": 0.095, "dopants": {"Ge": {"effective_coordination_number": 4.1, "oxygen_bond_angstrom": 1.762, "share_of_its_oxygens_on_Si": 0.18, "share_of_its_oxygens_on_Hf": 0.64}, "Pa": {"effective_coordination_number": 5.49, "oxygen_bond_angstrom": 2.197, "share_of_its_oxygens_on_Si": 0.33, "share_of_its_oxygens_on_Hf": 0.58}}, "Si_O_Si_bridges": 43, "oxygens_on_one_Si": 10, "O_O_bonds": 0}, "structure_from_the_learned_potentials": {"cell_angstrom": [10.5, 10.5, 30.0], "elements": "O O Si O Si O O O O O Si Si O O O O O O O Si O O Si O O O O O Si O O O O Si O Si O Si O O Si O O O Si O O O Si O Si Si Si Si Si O O O O O O O O O Si Si Si Si O Si O Si Hf O O O Hf Hf O O O O O O Hf Hf O O O O O O O O O O O O O O O Hf Hf O O Hf Hf O O Hf Hf O O O Hf O O Hf Hf Hf O Hf O O O O O Hf O O Hf Hf O Hf O O O O Hf Hf O O Hf Hf O O O O O O O Ge Pa O O O Ge Pa Ge Ge O O O O Ge O Ge O O", "tags": "0001001101111000001110110011010100000101011001001011111111001111100000001122122121212221211112212222221121111222212211221121211222112111121211121111111111111111111111111", "positions_angstrom": [[3.497, 2.172, 6.581], [4.709, 10.22, 8.908], [0.591, 2.062, 8.943], [7.465, 2.574, 9.635], [2.102, 1.363, 6.592], [1.678, 7.81, 5.484], [0.809, 2.043, 10.528], [2.967, 3.498, 10.905], [9.574, 1.588, 8.6], [8.651, 0.464, 10.786], [6.88, 4.004, 10.053], [9.357, 5.176, 11.704], [5.612, 3.868, 11.033], [1.025, 2.388, 5.926], [9.637, 4.157, 6.674], [4.038, 8.484, 6.136], [7.383, 0.137, 8.551], [5.687, 0.768, 6.741], [4.58, 8.094, 11.289], [4.148, 4.456, 11.419], [10.24, 5.973, 10.593], [10.448, 8.305, 9.217], [4.568, 0.999, 9.891], [8.028, 4.705, 10.948], [1.365, 6.654, 7.864], [8.922, 6.267, 8.295], [8.256, 7.618, 10.548], [2.308, 7.822, 10.137], [2.509, 8.99, 6.242], [8.855, 9.123, 12.646], [2.26, 10.498, 5.716], [3.173, 0.972, 10.721], [4.19, 7.248, 8.512], [8.236, 1.189, 9.419], [9.948, 6.637, 5.949], [6.011, 10.142, 7.883], [7.526, 5.428, 6.255], [3.832, 7.275, 10.115], [5.747, 3.474, 6.656], [5.064, 9.825, 13.12], [4.978, 2.168, 7.196], [8.9, 6.382, 12.818], [10.058, 4.011, 12.548], [4.911, 2.234, 8.839], [9.001, 5.64, 6.803], [6.649, 7.699, 12.724], [5.216, 6.1, 6.616], [1.629, 1.094, 8.14], [2.903, 3.465, 17.033], [0.963, 3.523, 8.303], [5.118, 8.244, 12.825], [9.466, 7.05, 9.603], [5.678, 0.734, 12.612], [2.226, 2.153, 11.324], [8.143, 7.76, 12.168], [3.943, 5.752, 10.523], [4.0, 4.679, 13.003], [1.789, 2.211, 12.89], [6.573, 4.87, 8.709], [2.074, 9.091, 7.794], [7.251, 0.726, 13.024], [5.734, 0.83, 10.986], [9.853, 1.025, 13.028], [4.786, 1.952, 13.133], [8.638, 0.224, 12.375], [6.244, 4.941, 7.102], [4.938, 7.596, 7.144], [1.471, 7.997, 8.79], [6.199, 8.6, 7.416], [1.042, 6.544, 6.265], [1.518, 5.007, 5.981], [0.704, 3.779, 6.701], [9.884, 9.208, 20.383], [4.739, 10.441, 20.853], [6.43, 6.563, 22.701], [9.93, 4.04, 22.511], [6.368, 3.988, 20.421], [8.18, 5.447, 22.993], [8.175, 9.326, 24.447], [8.279, 7.846, 20.554], [6.43, 4.038, 22.509], [8.134, 5.269, 20.867], [2.929, 6.562, 22.703], [3.228, 2.648, 18.442], [4.679, 5.448, 22.993], [1.178, 0.2, 22.979], [8.182, 6.888, 24.513], [8.204, 2.792, 20.738], [9.928, 1.319, 22.693], [4.963, 7.999, 20.113], [7.47, 8.004, 18.329], [7.979, 4.274, 16.36], [6.577, 9.76, 16.017], [4.677, 9.327, 24.451], [4.679, 6.887, 24.516], [1.146, 5.264, 20.857], [6.426, 9.29, 22.498], [4.677, 4.074, 24.462], [9.929, 6.565, 22.691], [4.677, 1.632, 24.508], [9.93, 9.293, 22.496], [6.43, 8.037, 24.084], [4.486, 6.459, 18.878], [8.276, 10.46, 20.871], [2.929, 9.288, 22.497], [8.204, 5.59, 14.963], [10.03, 3.945, 20.404], [4.065, 4.421, 16.414], [0.121, 8.267, 18.544], [1.178, 5.448, 22.992], [9.93, 8.035, 24.078], [1.18, 4.074, 24.464], [1.178, 1.631, 24.51], [4.636, 5.277, 20.773], [2.929, 8.036, 24.084], [2.928, 1.314, 22.692], [6.53, 0.107, 19.02], [4.804, 1.363, 19.237], [9.929, 2.781, 24.091], [6.429, 2.78, 24.09], [1.141, 2.761, 20.48], [9.752, 3.567, 16.738], [8.178, 4.073, 24.466], [2.87, 2.274, 15.878], [2.927, 4.038, 22.508], [4.759, 7.225, 17.033], [4.998, 1.101, 17.155], [4.677, 0.198, 22.977], [1.174, 6.886, 24.513], [6.428, 1.315, 22.695], [8.16, 1.512, 19.192], [2.772, 3.862, 20.365], [8.178, 1.631, 24.512], [3.076, 9.167, 20.262], [1.221, 9.885, 20.778], [8.148, 1.427, 17.101], [2.205, 7.064, 16.113], [1.178, 9.326, 24.45], [3.014, 0.462, 16.754], [8.179, 0.201, 22.978], [7.335, 7.16, 15.58], [2.675, 7.613, 19.08], [6.559, 9.166, 20.359], [2.929, 2.78, 24.087], [1.351, 4.065, 17.131], [9.635, 5.678, 18.886], [6.737, 4.717, 13.974], [3.508, 9.48, 15.644], [6.391, 2.163, 15.191], [9.242, 9.012, 16.257], [9.607, 0.015, 18.834], [7.587, 8.492, 16.632], [5.04, 3.603, 14.54], [6.511, 5.612, 19.003], [2.91, 5.176, 18.717], [1.047, 0.123, 16.793], [3.806, 7.776, 15.684], [1.088, 6.319, 17.687], [8.068, 6.436, 19.406], [10.304, 9.684, 17.442], [4.575, 2.753, 20.676], [10.103, 5.66, 16.17], [9.638, 2.909, 18.631], [3.268, 10.434, 18.733], [0.133, 2.528, 13.374], [6.414, 2.656, 18.908], [6.609, 0.979, 16.43], [10.303, 2.833, 15.014], [4.372, 7.43, 14.031]]}, "structure_after_r2SCAN": {"cell_angstrom": [10.5, 10.5, 30.0], "elements": "O O Si O Si O O O O O Si Si O O O O O O O Si O O Si O O O O O Si O O O O Si O Si O Si O O Si O O O Si O O O Si O Si Si Si Si Si O O O O O O O O O Si Si Si Si O Si O Si Hf O O O Hf Hf O O O O O O Hf Hf O O O O O O O O O O O O O O O Hf Hf O O Hf Hf O O Hf Hf O O O Hf O O Hf Hf Hf O Hf O O O O O Hf O O Hf Hf O Hf O O O O Hf Hf O O Hf Hf O O O O O O O Ge Pa O O O Ge Pa Ge Ge O O O O Ge O Ge O O", "tags": "0001001101111000001110110011010100000101011001001011111111001111100000001122122121212221211112212222221121111222212211221121211222112111121211121111111111111111111111111", "positions_angstrom": [[3.497, 2.172, 6.581], [4.709, 10.22, 8.908], [0.591, 2.062, 8.943], [7.486, 2.59, 9.622], [2.102, 1.363, 6.592], [1.678, 7.81, 5.484], [0.826, 2.053, 10.524], [3.032, 3.419, 10.997], [9.574, 1.588, 8.6], [8.683, 0.514, 10.802], [6.917, 4.018, 10.048], [9.41, 5.198, 11.674], [5.65, 3.909, 11.024], [1.025, 2.388, 5.926], [9.637, 4.157, 6.674], [4.038, 8.484, 6.136], [7.383, 0.137, 8.551], [5.687, 0.768, 6.741], [4.696, 7.959, 11.227], [4.177, 4.455, 11.426], [10.277, 5.973, 10.544], [10.448, 8.305, 9.217], [4.573, 1.006, 9.886], [8.056, 4.725, 10.963], [1.365, 6.654, 7.864], [8.922, 6.267, 8.295], [8.281, 7.641, 10.514], [2.323, 7.841, 10.136], [2.509, 8.99, 6.242], [9.083, 9.162, 12.584], [2.26, 10.498, 5.716], [3.166, 0.908, 10.692], [4.19, 7.248, 8.512], [8.236, 1.189, 9.419], [9.948, 6.637, 5.949], [6.011, 10.142, 7.883], [7.526, 5.428, 6.255], [3.82, 7.224, 10.097], [5.747, 3.474, 6.656], [4.95, 9.873, 12.913], [4.978, 2.168, 7.196], [9.007, 6.459, 12.762], [10.144, 4.049, 12.502], [4.911, 2.234, 8.839], [9.001, 5.64, 6.803], [6.786, 7.911, 12.693], [5.216, 6.1, 6.616], [1.629, 1.094, 8.14], [3.333, 3.964, 16.907], [0.963, 3.523, 8.303], [5.21, 8.304, 12.726], [9.482, 7.05, 9.58], [5.702, 0.766, 12.625], [2.242, 2.081, 11.323], [8.265, 7.854, 12.119], [3.812, 5.688, 10.485], [4.195, 4.721, 13.005], [1.806, 2.06, 12.877], [6.573, 4.87, 8.709], [2.074, 9.091, 7.794], [7.252, 0.535, 13.012], [5.723, 0.996, 11.007], [9.752, 1.171, 13.152], [4.982, 1.978, 13.382], [8.697, 0.246, 12.386], [6.244, 4.941, 7.102], [4.938, 7.596, 7.144], [1.471, 7.997, 8.79], [6.199, 8.6, 7.416], [1.042, 6.544, 6.265], [1.518, 5.007, 5.981], [0.704, 3.779, 6.701], [10.49, 9.875, 20.25], [5.343, 11.15, 20.698], [7.032, 7.236, 22.564], [10.532, 4.713, 22.374], [6.959, 4.636, 20.286], [8.782, 6.121, 22.856], [8.778, 10.0, 24.31], [8.866, 8.52, 20.469], [7.032, 4.712, 22.373], [8.722, 5.927, 20.755], [3.532, 7.236, 22.566], [3.753, 3.236, 18.326], [5.282, 6.122, 22.856], [1.78, 0.873, 22.842], [8.785, 7.561, 24.376], [8.779, 3.44, 20.624], [10.531, 1.993, 22.556], [5.554, 8.682, 20.018], [8.036, 8.659, 18.249], [8.404, 4.75, 16.351], [7.15, 10.393, 15.964], [5.279, 10.001, 24.314], [5.282, 7.56, 24.38], [1.717, 5.906, 20.7], [7.029, 9.964, 22.361], [5.28, 4.747, 24.326], [10.532, 7.239, 22.554], [5.28, 2.305, 24.371], [10.532, 9.967, 22.359], [7.033, 8.711, 23.947], [4.965, 7.108, 18.859], [8.878, 11.135, 20.714], [3.532, 9.962, 22.36], [8.462, 6.052, 14.959], [10.606, 4.573, 20.298], [4.488, 4.888, 16.238], [0.674, 8.845, 18.45], [1.781, 6.121, 22.855], [10.532, 8.709, 23.942], [1.782, 4.747, 24.327], [1.781, 2.305, 24.373], [5.182, 5.924, 20.652], [3.532, 8.71, 23.947], [3.531, 1.988, 22.555], [7.11, 0.77, 18.833], [5.412, 2.048, 19.03], [10.532, 3.455, 23.954], [7.031, 3.454, 23.953], [1.716, 3.394, 20.376], [10.198, 4.022, 16.617], [8.78, 4.747, 24.329], [3.321, 2.764, 15.76], [3.53, 4.712, 22.371], [5.266, 7.674, 16.956], [5.625, 1.922, 16.847], [5.28, 0.872, 22.841], [1.777, 7.56, 24.377], [7.031, 1.988, 22.558], [8.746, 2.145, 19.077], [3.345, 4.485, 20.234], [8.781, 2.305, 24.375], [3.683, 9.859, 20.133], [1.824, 10.583, 20.623], [8.772, 2.1, 16.963], [2.61, 7.644, 16.137], [1.78, 10.0, 24.313], [3.667, 0.929, 16.559], [8.781, 0.875, 22.841], [7.843, 7.756, 15.529], [3.235, 8.258, 19.073], [7.142, 9.852, 20.211], [3.531, 3.454, 23.951], [1.811, 4.577, 17.032], [10.158, 6.336, 18.789], [6.845, 5.279, 14.154], [4.208, 9.888, 15.563], [7.164, 2.654, 14.793], [9.804, 9.594, 16.148], [10.217, 0.65, 18.662], [8.146, 9.108, 16.542], [5.393, 3.824, 14.537], [7.061, 6.291, 18.936], [3.404, 5.794, 18.585], [1.736, 0.513, 16.647], [4.25, 8.157, 15.642], [1.512, 6.802, 17.63], [8.608, 7.12, 19.332], [10.899, 10.231, 17.32], [5.173, 3.412, 20.494], [10.536, 6.119, 16.101], [10.217, 3.525, 18.545], [3.986, 11.02, 18.511], [0.21, 2.589, 13.366], [7.033, 3.318, 18.769], [7.279, 1.634, 16.186], [10.71, 3.087, 14.986], [4.545, 7.56, 14.011]]}, "run_times": ["melt and quench of 2 cells with the learned potential PET-MAD, 64 runs (169 atoms): 3,075 to 6,263 s each on 4 vCPUs (AMD EPYC, Intel Xeon).", "r²SCAN relaxation, 128 runs (169 atoms): 196 to 2,552 s each on 16 vCPUs (AMD EPYC, Intel Xeon).", "HSE06 single point, 4 runs (169 atoms): 433 to 587 s each on 16 vCPUs (AMD EPYC)."]}